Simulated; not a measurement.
{"formula": "BaWO4", "space_group": "P2_1/c", "property": "point defect", "of": {"defect": "O vacancy", "site": ["O", "4e", 0.2235, 0.7264, 0.5465]}, "method": {"name": "DD-RSH-CAM supercell at one k-point, with the atoms held where r²SCAN left them after a search in PBEsol, and corrected for its size", "program": "VASP 6.6.1, with our DFT code for the band gap and the permittivities, and pydefect 0.10.1 for the correction", "known_error": "Seven anion vacancies' levels were 0.2 eV from measured ones on average."}, "notes": ["The remaining notes are on the crystal's structure and ground state.", "A real form can lie above another if it is made at high pressure or temperature. DFT can also misrank two forms, as r²SCAN puts rutile above anatase, and hcp Co above bcc.", "In a wide-gap oxide of Ti, V, Nb, Ta, Mo or W, the gap in r²SCAN is typically 0 to 15% below the measured edge of absorption, by our tests."], "caution": "Some of these results are doubtful; see the notes after them.", "values": {"host_band_gap_eV": 6.54, "stable_charges": [2, 1, 0], "further_charges_may_be_stable": true, "transition_levels": [{"charges": "+2/+1", "above_valence_band_eV": 4.68, "below_conduction_band_eV": 1.86}, {"charges": "+1/0", "above_valence_band_eV": 4.72, "below_conduction_band_eV": 1.82}]}, "structure": {"cell": {"a": 7.513, "b": 7.168, "c": 14.758, "beta": 116.23}, "sites": [["Ba", "4e", -0.0002, 0.1539, 0.1574], ["Ba", "4e", 0.4969, 0.5633, 0.8536], ["W", "4e", 0.0112, 0.1563, 0.4186], ["W", "4e", 0.4269, 0.5546, 0.5838], ["O", "4e", 0.1237, 0.0736, 0.5746], ["O", "4e", 0.1437, 0.7515, 0.7056], ["O", "4e", 0.1606, 0.1358, 0.974], ["O", "4e", 0.1779, 0.0232, 0.3875], ["O", "4e", 0.2235, 0.7264, 0.5465], ["O", "4e", 0.3797, 0.0856, 0.1718], ["O", "4e", 0.374, 0.1885, 0.83], ["O", "4e", 0.4223, 0.635, 0.4464]], "relaxed_in": "r²SCAN", "starting_structure": "a calculated one from the Materials Project"}, "ground_state": {"method": "r²SCAN", "program": "our DFT code", "energy_above_hull_meV_per_atom": 35, "magnetic_order": "none"}, "notes_on_the_results": {"notes": ["Charges from +2 to 0 were calculated, in a supercell of 96 atoms whose images lie 10.4 Å apart. There, at one mean-value k-point, away from Γ, VASP relaxed ten defect structures with PBEsol, and then, with r²SCAN, the best at each charge that the defect held. A relaxation stops, often at its first step in the second functional, once it is predicted to gain under 4 meV more in the first or 8 meV in the second, and that gain is counted. One that runs out of steps may have up to 50 meV left. The size correction (after Kumagai and Oba) uses a static permittivity of 13.5 to 18.4 by axis. Of three sites it is on the one that is lowest at a charge of +2, by 0.16 and 0.84 eV in PBEsol. Its other charges were started only there, and on another site its levels may differ. Of the eight sites that O has, only three were calculated.", "VASP then ran DD-RSH-CAM on three of the defect's structures and on the perfect cell, with the atoms held. Those are the states that were stable in r²SCAN or might become so, and the hybrid hasn't tested any other charge. The valence-band top is the perfect cell's highest level, moved by r²SCAN's step from its k-point to the true top, and the gap of 6.5 eV is DD-RSH-CAM's by our DFT code. These values leave out spin–orbit coupling, which narrows the ground state's gap by 0.06 eV. DD-RSH-CAM's share of exact exchange falls from 100% at short range to 25% at long range, which is the inverse of the crystal's electronic permittivity, and is half way between at 0.3 Å. Where a band edge is made of d levels whose shell isn't full, DD-RSH-CAM's gap can be far too wide: by 1 to 3 eV in the monoxides from MnO to NiO (Liu et al., 2020, J. Phys.: Condens. Matter 32, 015502). In our tests it is 0.7 eV too wide in TiO₂, whose shell is empty, and in LiCoO₂, whose cobalt has no moment, it is 6.5 eV where HSE06 gives 4.2.", "As the Fermi level rises through the gap, the defect's charge goes from +2 to +1, then 0. (+2/+1) lies 4.68 eV above the valence-band top and 1.86 eV below the conduction-band bottom. (+1/0) lies 4.72 eV above the valence-band top and 1.82 eV below the conduction-band bottom. No negative state was found to be stable in the gap.", "Counting from the valence-band top, the study from r²SCAN's energies, in HSE06's gap of 5.1 eV, has (+2/+1) at 3.79 eV; (+1/0) at 3.83 eV. That puts (+2/+1) 1.34 eV and (+1/0) 1.30 eV below HSE06's conduction-band bottom.", "At a charge of +2, one O atom nearby moves 2.6 Å, into the empty site (so that the vacancy is then on that atom's site), and then has 1 W at 1.81 Å. At a charge of +1, with one unpaired electron and 71% of the atoms' spin on two W, one O atom nearby moves 2.9 Å, into the empty site (so that the vacancy is then on that atom's site), and then has 2 W at 1.87 to 2.15 Å. At a charge of 0, its 2 nearest W (at first 1.85 to 2.21 Å away) move about 0.05 Å outwards.", "At a charge of +2, DD-RSH-CAM leaves a force of 1.5 eV/Å, net of any in the perfect cell, on an atom, so that state might gain up to some tenths of an eV by relaxing.", "No run was made at a negative charge, since the search stops where PBEsol shows no level of the defect's own for more electrons, so such a state isn't ruled out.", "At a charge of +2 and +1 the vacancy has moved from the site that is named to a neighbouring one, which may be of another kind. Only the nearest neighbours are listed, so longer bonds may be left out.", "The charge +1 is stable by only 0.02 eV, which is within this method's error, so it may not be stable at all.", "The remaining notes are on the crystal's structure and ground state.", "The crystal lies 35 meV per atom above another structure of this formula, one from the Materials Project in space group I4_1/a."]}, "run_times": {"this_property": ["Our DFT code, r²SCAN DFPT permittivity and Born charges with their ground state (48 atoms, 18 k-points, further k-points of its own for the field's response): 41 s on 16 vCPUs (AMD EPYC).", "Our DFT code, RPA@r²SCAN dielectric matrix at one q-point with its ground state (48 atoms, 2 k-points, 2,974 empty bands, 100 eV screening cutoff): 6.6 min on 16 vCPUs (AMD EPYC).", "Our DFT code, DD-RSH-CAM single point (48 atoms, 8 k-points): 2.5 min on 32 vCPUs (AMD EPYC).", "Our DFT code, DD-RSH-CAM's screened stand-in single point with band energies (48 atoms, 8 k-points, bands at 1 k-point): 4.0 min on 32 vCPUs (AMD EPYC).", "Our DFT code, r²SCAN single point (48 atoms, 18 k-points): 12 s on 16 vCPUs (AMD EPYC).", "Our DFT code, HSE06 single point with band energies (48 atoms, 8 k-points, bands at 1 k-point): 2.3 min on 32 vCPUs (AMD EPYC).", "Our DFT code, r²SCAN single point with band energies (48 atoms, 32 k-points, bands at 4 k-points): 16 s on 16 vCPUs (AMD EPYC).", "Our DFT code, r²SCAN DFPT Γ-point phonons, permittivity and Born charges with their ground state (48 atoms, 18 k-points, further k-points of its own for the field's response): 4.6 min on 16 vCPUs (AMD EPYC).", "pydefect, finite-size charge corrections, 10 runs: 2 to 3 s each on 4 vCPUs, summing to 26 s.", "Its runs, timed or not, include those on the perfect crystal, and the semilocal search for the defect's structures."]}}